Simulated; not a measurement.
{"material": "amorphous SiO₂/largely crystalline HfO₂ with an oxide layer of 50% B and 50% Mo", "family": "dipole layers between amorphous silica and largely crystalline hafnia", "design": {"dopant": "Mo", "codopant": "B", "share": 50}, "added_cations_1e14_per_cm2": {"B": 3.63, "Mo": 3.63}, "method": "Learned potentials made this structure. NEP89 quenched the two films, and PET-MAD relaxed them, and then, with every mass set to 25 u, melted the middle of the stack at 5000 K, held it at 3200 K for 4.5 ps, cooled it to 1400 K in 9 ps and then to 100 K, and relaxed it. r²SCAN at 500 eV (PAW, Γ point, dipole correction) then relaxed it for up to 12 steps, towards 0.12 eV/Å. Atoms tagged 0 stayed where the potentials put them, and those tagged 2 moved as one body. The undoped stacks' and crystalline oxides' values were calculated beforehand in the DFT code, with the same PAW files. A threshold shift is the vacuum step of a blank, which is the same stack with a layer of HfO₂, less this stack's.", "check_against_measurements": "This method missed its check: for six elements, differences between mean shifts were 0.32 V off, where 0.25 was allowed and predicting no change gives 0.44. That supports a large change's direction, and not its size. The other quantities are unchecked. No measured shift was compared for B. No measured shift was compared for Mo.", "limits": "There is no silicon channel, gate metal or fixed charge, and the layer was put at the interface by hand. The potentials have no explicit long-range electrostatics. PET-MAD's energies favour large dipoles more than r²SCAN's do, so it probably exaggerates differences between layers. The slab's free faces can set its gap. The melt's height is fixed by an assumed volume for each oxide, which the added thickness mostly repeats.", "note": "This is one small glass. Its step scatters from glass to glass by 0.6 to 1.2 V, depending on the layer, so only the mean of many is a prediction. A state's shares are as the DFT code divides it among the atoms, and another division would give other shares.", "zero_of_the_shifts": "The blank only adds HfO₂ to HfO₂, which should shift nothing, yet its vacuum step lies 0.26 ± 0.05 V from that of the stack with no layer, for an unknown cause. So the zero of these shifts is unsure by about that much, and those from the blank were mostly more negative than the measured ones. This layer's mean shift is negative from the blank and positive from the stack with no layer, so the calculation doesn't show which way it moves a threshold.", "threshold_shift_of_all_cells_V": {"mean": -0.224, "standard_error": 0.072, "cells": 122, "mean_from_the_stack_with_no_layer": 0.048}, "r2SCAN": {"vacuum_step_hafnia_less_silica_eV": -1.242, "slab_gap_eV": 1.981, "highest_filled_state_shares": {"Si": 0.0, "O": 0.95, "Hf": 0.05, "B": 0.0, "Mo": 0.0}, "lowest_empty_state_shares": {"Si": 0.01, "O": 0.37, "Hf": 0.0, "B": 0.02, "Mo": 0.59}, "threshold_shift_V": -1.063, "largest_force_left_eV_per_angstrom": 0.118, "dopants": {"B": {"effective_coordination_number": 2.94, "oxygen_bond_angstrom": 1.368, "share_of_its_oxygens_on_Si": 0.42, "share_of_its_oxygens_on_Hf": 0.5}, "Mo": {"effective_coordination_number": 4.02, "oxygen_bond_angstrom": 1.788, "share_of_its_oxygens_on_Si": 0.25, "share_of_its_oxygens_on_Hf": 0.38}}, "Si_O_Si_bridges": 43, "oxygens_on_one_Si": 10, "O_O_bonds": 0}, "structure_from_the_learned_potentials": {"cell_angstrom": [10.5, 10.5, 30.0], "elements": "Si O Si Si Si O O Si O O Si O O O O O Si O Si O O O O Si O Si Si O O O O Si O O O Si Si Si O O O Si Si Si Si O Si O O O O O O Si O O Si O O O O O O O O O Si O O Si O O Hf Hf O O O O Hf O Hf O O O O O O O Hf O O O O Hf Hf O O O Hf Hf O O Hf Hf O O O Hf O O O O O O O Hf Hf O Hf O O O O O O O O Hf O Hf O Hf Hf O O Hf O Hf O Hf O Hf Hf O O B O O O O Mo O O O Mo O B O O O Mo O O B O O O Mo O B", "tags": "00010100000110000111010101100011010000111011011010101100001101001110101121222121112211121121222212212221221122112221221111221112121121122122111111111111111111111111111111", "positions_angstrom": [[4.517, 4.554, 6.195], [3.075, 4.313, 6.888], [4.161, 9.939, 6.212], [5.57, 0.361, 11.253], [8.043, 7.101, 6.278], [4.346, 0.602, 10.215], [4.951, 3.144, 5.538], [3.866, 0.668, 8.693], [1.1, 3.578, 8.555], [8.564, 9.489, 8.644], [5.426, 1.963, 6.555], [9.573, 10.023, 11.0], [9.952, 4.155, 12.856], [9.339, 2.092, 8.283], [1.422, 2.11, 6.448], [8.844, 5.83, 5.681], [1.598, 0.598, 7.028], [3.242, 10.395, 13.852], [2.098, 1.015, 13.626], [6.953, 0.008, 10.481], [9.036, 8.365, 6.34], [3.78, 6.023, 11.381], [6.899, 2.22, 7.121], [10.312, 5.733, 12.987], [2.257, 0.732, 8.507], [5.287, 5.523, 11.085], [8.229, 9.546, 10.205], [7.51, 6.721, 7.775], [4.508, 1.939, 7.909], [8.569, 0.456, 6.386], [9.115, 6.546, 12.293], [7.68, 7.232, 12.058], [5.689, 4.797, 7.302], [3.697, 3.559, 15.811], [2.621, 10.382, 5.993], [6.006, 6.187, 8.074], [9.541, 4.578, 6.397], [8.461, 1.982, 6.902], [1.171, 0.569, 12.354], [5.673, 5.971, 9.601], [7.796, 8.075, 10.699], [9.264, 9.726, 7.176], [2.702, 3.85, 14.58], [2.799, 6.307, 12.638], [1.624, 3.633, 7.002], [9.28, 1.692, 12.41], [10.067, 0.299, 12.321], [5.227, 0.574, 5.74], [5.279, 3.915, 11.316], [0.638, 4.596, 6.137], [1.218, 6.152, 12.279], [5.017, 7.252, 7.353], [9.611, 9.95, 13.653], [4.09, 9.098, 13.378], [9.304, 4.631, 8.03], [4.519, 5.859, 5.204], [5.155, 7.275, 5.727], [0.322, 10.137, 7.221], [2.566, 7.706, 18.786], [5.031, 8.49, 14.587], [6.736, 7.377, 5.343], [5.274, 0.152, 18.854], [4.384, 8.617, 5.306], [4.37, 9.854, 7.852], [7.353, 8.188, 13.342], [9.702, 3.483, 10.458], [9.08, 3.198, 11.915], [8.979, 3.137, 5.88], [3.144, 5.182, 13.761], [10.008, 3.449, 8.915], [2.66, 2.533, 13.579], [3.092, 7.869, 13.023], [3.796, 3.001, 23.276], [2.543, 4.238, 20.268], [9.039, 1.59, 22.791], [3.798, 1.629, 24.75], [2.049, 4.119, 22.974], [3.709, 2.766, 21.26], [0.297, 3.005, 23.271], [7.226, 2.83, 21.141], [5.455, 1.557, 20.662], [2.58, 2.46, 19.155], [5.544, 1.591, 22.79], [3.794, 6.889, 24.721], [0.186, 0.231, 20.953], [8.716, 5.466, 19.003], [7.188, 0.4, 20.653], [2.051, 9.376, 22.962], [5.467, 6.656, 20.723], [7.189, 5.511, 21.016], [7.296, 4.45, 24.794], [4.076, 8.149, 21.114], [3.793, 4.447, 24.796], [0.3, 8.259, 23.242], [5.544, 5.597, 24.36], [9.045, 4.116, 22.979], [0.704, 6.074, 17.245], [3.802, 9.685, 24.78], [9.049, 0.335, 24.368], [0.125, 9.334, 19.475], [5.544, 4.117, 22.984], [0.298, 4.45, 24.789], [7.299, 8.256, 23.246], [3.936, 2.696, 17.562], [0.296, 6.889, 24.714], [5.542, 6.844, 22.768], [0.459, 2.727, 21.083], [8.862, 6.834, 20.571], [5.554, 9.374, 22.965], [2.049, 6.849, 22.764], [9.639, 4.358, 16.273], [7.285, 8.099, 20.987], [7.294, 1.631, 24.752], [0.301, 9.687, 24.78], [0.298, 1.63, 24.741], [9.079, 1.563, 20.624], [3.8, 8.257, 23.244], [7.294, 6.89, 24.723], [7.154, 4.152, 19.551], [3.99, 5.432, 20.744], [8.768, 2.954, 19.106], [8.166, 8.428, 15.723], [9.04, 6.846, 22.765], [7.303, 9.686, 24.785], [9.28, 0.83, 16.087], [3.196, 6.757, 16.262], [0.892, 5.046, 19.582], [2.048, 5.597, 24.353], [0.05, 7.958, 20.965], [7.294, 3.003, 23.277], [6.948, 10.181, 17.31], [7.404, 9.506, 19.215], [9.046, 5.597, 24.355], [2.024, 10.15, 19.39], [6.722, 5.954, 14.614], [5.551, 0.335, 24.369], [2.052, 1.593, 22.789], [10.119, 4.279, 18.201], [9.049, 9.374, 22.963], [2.052, 0.335, 24.366], [0.372, 2.256, 17.695], [2.015, 1.234, 20.747], [3.804, 9.263, 19.555], [3.885, 0.267, 20.94], [6.082, 7.227, 16.787], [0.058, 4.788, 15.38], [5.488, 2.951, 19.094], [7.502, 3.503, 11.911], [8.902, 8.15, 18.984], [0.552, 9.787, 17.343], [2.388, 6.298, 17.668], [5.349, 1.454, 16.843], [7.054, 0.394, 14.488], [9.101, 0.151, 19.104], [6.607, 7.569, 15.0], [1.223, 4.038, 15.236], [5.865, 0.463, 17.548], [5.562, 8.015, 18.944], [1.04, 0.968, 14.875], [5.079, 9.629, 12.2], [0.911, 0.899, 16.719], [5.865, 1.745, 12.037], [3.219, 4.728, 18.253], [6.224, 3.036, 11.756], [5.953, 5.747, 18.696], [2.658, 1.094, 16.967], [10.375, 5.914, 14.59], [8.444, 10.175, 15.09], [6.427, 6.222, 11.989], [5.88, 6.944, 18.071]]}, "structure_after_r2SCAN": {"cell_angstrom": [10.5, 10.5, 30.0], "elements": "Si O Si Si Si O O Si O O Si O O O O O Si O Si O O O O Si O Si Si O O O O Si O O O Si Si Si O O O Si Si Si Si O Si O O O O O O Si O O Si O O O O O O O O O Si O O Si O O Hf Hf O O O O Hf O Hf O O O O O O O Hf O O O O Hf Hf O O O Hf Hf O O Hf Hf O O O Hf O O O O O O O Hf Hf O Hf O O O O O O O O Hf O Hf O Hf Hf O O Hf O Hf O Hf O Hf Hf O O B O O O O Mo O O O Mo O B O O O Mo O O B O O O Mo O B", "tags": "00010100000110000111010101100011010000111011011010101100001101001110101121222121112211121121222212212221221122112221221111221112121121122122111111111111111111111111111111", "positions_angstrom": [[4.517, 4.554, 6.195], [3.075, 4.313, 6.888], [4.161, 9.939, 6.212], [5.597, 0.476, 11.217], [8.043, 7.101, 6.278], [4.331, 0.652, 10.219], [4.951, 3.144, 5.538], [3.866, 0.668, 8.693], [1.1, 3.578, 8.555], [8.564, 9.489, 8.644], [5.426, 1.963, 6.555], [9.478, 10.133, 11.155], [9.943, 4.338, 12.841], [9.339, 2.092, 8.283], [1.422, 2.11, 6.448], [8.844, 5.83, 5.681], [1.598, 0.598, 7.028], [3.269, 10.601, 13.76], [2.084, 1.193, 13.694], [6.943, 0.118, 10.388], [9.036, 8.365, 6.34], [3.765, 6.184, 11.386], [6.899, 2.22, 7.121], [10.302, 5.909, 13.038], [2.257, 0.732, 8.507], [5.271, 5.654, 11.122], [8.221, 9.634, 10.219], [7.51, 6.721, 7.775], [4.508, 1.939, 7.909], [8.569, 0.456, 6.386], [9.092, 6.716, 12.357], [7.642, 7.376, 12.136], [5.689, 4.797, 7.302], [3.68, 3.773, 15.87], [2.621, 10.382, 5.993], [6.006, 6.187, 8.074], [9.541, 4.578, 6.397], [8.461, 1.982, 6.902], [1.05, 0.74, 12.516], [5.698, 6.01, 9.618], [7.741, 8.191, 10.754], [9.264, 9.726, 7.176], [2.697, 4.033, 14.617], [2.82, 6.478, 12.673], [1.624, 3.633, 7.002], [9.184, 1.869, 12.47], [9.943, 0.46, 12.477], [5.227, 0.574, 5.74], [5.236, 4.052, 11.389], [0.638, 4.596, 6.137], [1.221, 6.36, 12.367], [5.017, 7.252, 7.353], [9.5, 10.261, 13.891], [4.137, 9.296, 13.386], [9.304, 4.631, 8.03], [4.519, 5.859, 5.204], [5.155, 7.275, 5.727], [0.322, 10.137, 7.221], [3.246, 8.184, 18.633], [5.065, 8.844, 14.662], [6.736, 7.377, 5.343], [5.645, 0.674, 19.048], [4.384, 8.617, 5.306], [4.37, 9.854, 7.852], [7.343, 8.337, 13.418], [9.722, 3.52, 10.46], [9.065, 3.36, 11.92], [8.979, 3.137, 5.88], [3.168, 5.341, 13.778], [10.008, 3.449, 8.915], [2.63, 2.719, 13.618], [3.184, 8.023, 13.07], [4.1, 3.576, 23.537], [3.069, 4.742, 20.296], [9.344, 2.165, 23.052], [4.103, 2.204, 25.012], [2.353, 4.694, 23.235], [3.994, 3.325, 21.497], [0.602, 3.579, 23.533], [7.544, 3.405, 21.394], [5.77, 2.135, 20.902], [2.96, 2.875, 19.323], [5.849, 2.165, 23.051], [4.098, 7.464, 24.983], [0.501, 0.766, 21.244], [9.152, 5.975, 19.339], [7.455, 0.948, 20.946], [2.356, 9.951, 23.223], [5.845, 7.252, 20.978], [7.516, 6.068, 21.272], [7.601, 5.024, 25.056], [4.388, 8.704, 21.328], [4.098, 5.022, 25.058], [0.604, 8.834, 23.504], [5.849, 6.172, 24.621], [9.349, 4.691, 23.241], [1.143, 6.475, 17.391], [4.107, 10.26, 25.042], [9.354, 0.909, 24.629], [0.4, 9.877, 19.786], [5.849, 4.692, 23.246], [0.603, 5.024, 25.05], [7.604, 8.83, 23.508], [4.17, 3.078, 17.651], [0.6, 7.464, 24.975], [5.846, 7.419, 23.029], [0.721, 3.237, 21.312], [9.185, 7.374, 20.852], [5.858, 9.948, 23.226], [2.353, 7.424, 23.025], [9.861, 4.818, 16.593], [7.611, 8.677, 21.278], [7.598, 2.206, 25.013], [0.605, 10.262, 25.042], [0.603, 2.205, 25.003], [9.409, 2.136, 20.904], [4.105, 8.831, 23.505], [7.598, 7.464, 24.984], [7.484, 4.701, 19.788], [4.422, 5.981, 20.868], [9.078, 3.477, 19.347], [8.17, 8.8, 15.81], [9.345, 7.42, 23.026], [7.608, 10.261, 25.047], [9.543, 1.242, 16.281], [3.476, 6.996, 16.085], [1.366, 5.484, 19.746], [2.352, 6.172, 24.614], [0.376, 8.479, 21.239], [7.598, 3.578, 23.538], [7.316, 10.689, 17.5], [7.704, 10.059, 19.528], [9.351, 6.172, 24.616], [2.328, 10.552, 19.713], [6.633, 6.272, 14.882], [5.856, 0.91, 24.63], [2.357, 2.168, 23.05], [10.482, 4.756, 18.475], [9.353, 9.949, 23.224], [2.356, 0.91, 24.628], [0.692, 2.705, 17.88], [2.33, 1.745, 21.014], [4.15, 9.783, 19.751], [4.219, 0.829, 21.128], [6.103, 7.791, 16.972], [0.126, 5.074, 15.513], [5.819, 3.482, 19.32], [7.493, 3.696, 11.855], [9.191, 8.686, 19.271], [0.79, 10.236, 17.669], [2.858, 6.725, 17.624], [5.668, 1.922, 17.017], [7.169, 0.939, 14.804], [9.384, 0.705, 19.411], [6.615, 7.923, 15.129], [1.213, 4.249, 15.245], [6.216, 0.959, 17.746], [5.979, 8.578, 19.197], [1.247, 1.106, 15.086], [5.16, 9.761, 12.21], [1.145, 1.29, 16.928], [5.914, 1.869, 11.971], [3.682, 5.155, 18.279], [6.225, 3.182, 11.741], [6.4, 6.328, 18.888], [2.909, 1.436, 17.168], [10.338, 6.108, 14.641], [8.484, 10.624, 15.444], [6.383, 6.364, 12.062], [6.192, 7.514, 18.278]]}, "run_times": ["melt and quench of 2 cells with the learned potential PET-MAD, 64 runs (170 atoms): 2,168 to 5,358 s each on 4 vCPUs (AMD EPYC, Intel Xeon).", "r²SCAN relaxation, 128 runs (170 atoms): 112 to 1,341 s each on 16 vCPUs (AMD EPYC, Intel Xeon).", "HSE06 single point, 4 runs (170 atoms): 652 to 922 s each on 16 vCPUs (AMD EPYC, Intel Xeon)."]}